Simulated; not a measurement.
{"material": "amorphous In₀.₈Hf₀.₂O₁.₆ on 4H-SiC", "family": "amorphous insulators on GaN and silicon carbide", "design": {"channel": "4H-SiC", "host": "In", "guest": "Hf", "share": 0.2, "nitrogen": 0}, "what": "one periodic stack of amorphous In₀.₈Hf₀.₂O₁.₆ and 4H-SiC(0001), with two interfaces", "formula": "Hf8In32C120H24O76Si120", "method": "Quenched from the melt with the learned potential PET-MAD, and partly relaxed in r²SCAN with the channel's inner planes held. The barriers use this stack's line-up, HSE06 edges for the channel, and dielectric-dependent PBE0 edges for the vibrating glass. The channel is two mirrored halves, whose backs are capped with hydrogen and face each other across a gap.", "check_against_measurements": {"summary": "Barriers for holes were compared with 18 photoemission values from three groups, mostly of simple oxides on GaN. A change of insulator within one group's values was 0.63 eV off, against 1.03 eV for predicting no change, but among the metal oxides alone it was hardly better than predicting no change. Barriers for electrons failed the same check (1.6 eV off, no better than no change), and oxynitrides, the interface's own dipole and the other properties are unchecked.", "properties": {"barrier for holes": {"bar": "missed, with an error in a change of 0.63 eV, where 0.5 was allowed and predicting no change gives 1.03", "least_change_taken_as_resolved": "0.65 eV"}}, "failed": {"barrier for electrons": "an error in a change of 1.63 eV, against a bar of 0.50 and 1.60 for predicting no change"}}, "known_limit": "Against 12 measured cases on GaN and SiC, ten of this method's conduction edges were within about 0.8 eV, as often high as low. MgO's was about 3 eV too low, and that of an oxide of Al and Ti 1.5 eV too high. So a change in the barrier for electrons between insulators was no better than predicting none.", "caveats": ["By our own rule, a cell is partly crystallised if its cations' strongest Bragg peak is over half a perfect crystal's. Glassy ones have 0.15 to 0.4 of it, and some lie between.", "The hybrid's gaps of these glasses can miss those of real films by about 2 eV either way. Silica's is 9.9 eV against a measured 8.9 (Afanas'ev and Stesmans, 2000), and MgO's barriers on GaN are 2.3 eV for holes and 0.1 for electrons, against a measured 1.2 and 2.8 (Supardan and colleagues, 2019)."], "quench_ps": 13.8, "partly_crystallised": false, "strongest_bragg_peak_of_the_cations": 0.346, "barriers_ev": {"electrons": -2.138, "holes": 2.189}, "r2scan_gap_at_one_k_point_ev": 0.925, "largest_force_left_ev_angstrom": 0.059, "structure_from_learned_potential": {"lattice_angstrom": [[9.228, 5.328, 0.0], [-9.228, 5.328, 0.0], [0.0, 0.0, 46.132]], "sites_fractional": [["Si", 0.0052, 0.5006, 0.5941], ["Si", 0.1735, 0.8355, 0.5939], ["Si", 0.0034, 0.0004, 0.5957], ["Si", 0.1648, 0.3307, 0.5941], ["Si", 0.3387, 0.667, 0.5936], ["Si", 0.3358, 0.1674, 0.5945], ["Si", 0.5016, 0.4995, 0.5958], ["Si", 0.6693, 0.8305, 0.5945], ["Si", 0.5012, 0.0049, 0.5928], ["Si", 0.6738, 0.3361, 0.5964], ["Si", 0.8373, 0.6668, 0.5947], ["Si", 0.8306, 0.1635, 0.5939], ["C", 0.1712, 0.6678, 0.5802], ["C", 0.3349, 0.0019, 0.5795], ["C", 0.1681, 0.1659, 0.5807], ["C", 0.335, 0.4972, 0.5809], ["C", 0.5052, 0.8366, 0.5807], ["C", 0.5044, 0.335, 0.5819], ["C", 0.6681, 0.6645, 0.5811], ["C", 0.8355, 0.9979, 0.581], ["C", 0.6686, 0.169, 0.5801], ["C", 0.8378, 0.5016, 0.5809], ["C", 0.0038, 0.8342, 0.5814], ["C", 0.9992, 0.3309, 0.5805], ["Si", 0.1672, 0.6669, 0.5396], ["Si", 0.3334, 0.0004, 0.5392], ["Si", 0.1667, 0.1663, 0.5399], ["Si", 0.3336, 0.499, 0.5398], ["Si", 0.5012, 0.8342, 0.5397], ["Si", 0.501, 0.3339, 0.5404], ["Si", 0.6666, 0.6659, 0.5399], ["Si", 0.8338, 0.9995, 0.5399], ["Si", 0.6671, 0.1676, 0.5396], ["Si", 0.8338, 0.5001, 0.54], ["Si", 0.0006, 0.8336, 0.54], ["Si", 0.9996, 0.3328, 0.5397], ["C", 0.1667, 0.5, 0.5259], ["C", 0.3333, 0.8333, 0.5259], ["C", 0.1667, 1.0, 0.5259], ["C", 0.3333, 0.3333, 0.5259], ["C", 0.5, 0.6667, 0.5259], ["C", 0.5, 0.1667, 0.5259], ["C", 0.6667, 0.5, 0.5259], ["C", 0.8333, 0.8333, 0.5259], ["C", 0.6667, 1.0, 0.5259], ["C", 0.8333, 0.3333, 0.5259], ["C", 0.0, 0.6667, 0.5259], ["C", 0.0, 0.1667, 0.5259], ["Si", 0.1667, 0.5, 0.4849], ["Si", 0.3333, 0.8333, 0.4849], ["Si", 0.1667, 1.0, 0.4849], ["Si", 0.3333, 0.3333, 0.4849], ["Si", 0.5, 0.6667, 0.4849], ["Si", 0.5, 0.1667, 0.4849], ["Si", 0.6667, 0.5, 0.4849], ["Si", 0.8333, 0.8333, 0.4849], ["Si", 0.6667, 1.0, 0.4849], ["Si", 0.8333, 0.3333, 0.4849], ["Si", 0.0, 0.6667, 0.4849], ["Si", 0.0, 0.1667, 0.4849], ["C", 0.1667, 0.6667, 0.4712], ["C", 0.3333, 0.0, 0.4712], ["C", 0.1667, 0.1667, 0.4712], ["C", 0.3333, 0.5, 0.4712], ["C", 0.5, 0.8333, 0.4712], ["C", 0.5, 0.3333, 0.4712], ["C", 0.6667, 0.6667, 0.4712], ["C", 0.8333, 0.0, 0.4712], ["C", 0.6667, 0.1667, 0.4712], ["C", 0.8333, 0.5, 0.4712], ["C", 0.0, 0.8333, 0.4712], ["C", 0.0, 0.3333, 0.4712], ["Si", 0.1667, 0.6667, 0.4303], ["Si", 0.3333, 0.0, 0.4303], ["Si", 0.1667, 0.1667, 0.4303], ["Si", 0.3333, 0.5, 0.4303], ["Si", 0.5, 0.8333, 0.4303], ["Si", 0.5, 0.3333, 0.4303], ["Si", 0.6667, 0.6667, 0.4303], ["Si", 0.8333, 0.0, 0.4303], ["Si", 0.6667, 0.1667, 0.4303], ["Si", 0.8333, 0.5, 0.4303], ["Si", 0.0, 0.8333, 0.4303], ["Si", 0.0, 0.3333, 0.4303], ["C", 1.0, 0.5, 0.4168], ["C", 0.1667, 0.8333, 0.4168], ["C", 0.0, 0.0, 0.4168], ["C", 0.1667, 0.3333, 0.4168], ["C", 0.3333, 0.6667, 0.4168], ["C", 0.3333, 0.1667, 0.4168], ["C", 0.5, 0.5, 0.4168], ["C", 0.6667, 0.8333, 0.4168], ["C", 0.5, 1.0, 0.4168], ["C", 0.6667, 0.3333, 0.4168], ["C", 0.8333, 0.6667, 0.4168], ["C", 0.8333, 0.1667, 0.4168], ["Si", 1.0, 0.5, 0.3757], ["Si", 0.1667, 0.8333, 0.3757], ["Si", 0.0, 0.0, 0.3757], ["Si", 0.1667, 0.3333, 0.3757], ["Si", 0.3333, 0.6667, 0.3757], ["Si", 0.3333, 0.1667, 0.3757], ["Si", 0.5, 0.5, 0.3757], ["Si", 0.6667, 0.8333, 0.3757], ["Si", 0.5, 1.0, 0.3757], ["Si", 0.6667, 0.3333, 0.3757], ["Si", 0.8333, 0.6667, 0.3757], ["Si", 0.8333, 0.1667, 0.3757], ["C", 0.1667, 0.6667, 0.3621], ["C", 0.3333, 0.0, 0.3621], ["C", 0.1667, 0.1667, 0.3621], ["C", 0.3333, 0.5, 0.3621], ["C", 0.5, 0.8333, 0.3621], ["C", 0.5, 0.3333, 0.3621], ["C", 0.6667, 0.6667, 0.3621], ["C", 0.8333, 0.0, 0.3621], ["C", 0.6667, 0.1667, 0.3621], ["C", 0.8333, 0.5, 0.3621], ["C", 0.0, 0.8333, 0.3621], ["C", 0.0, 0.3333, 0.3621], ["H", 0.1667, 0.6667, 0.3389], ["H", 0.3333, 0.0, 0.3389], ["H", 0.1667, 0.1667, 0.3389], ["H", 0.3333, 0.5, 0.3389], ["H", 0.5, 0.8333, 0.3389], ["H", 0.5, 0.3333, 0.3389], ["H", 0.6667, 0.6667, 0.3389], ["H", 0.8333, 0.0, 0.3389], ["H", 0.6667, 0.1667, 0.3389], ["H", 0.8333, 0.5, 0.3389], ["H", 0.0, 0.8333, 0.3389], ["H", 0.0, 0.3333, 0.3389], ["Si", 0.9994, 0.5034, 0.9993], ["Si", 0.1661, 0.8357, 0.9992], ["Si", 0.9959, 0.0025, 0.9998], ["Si", 0.1677, 0.3418, 0.0005], ["Si", 0.3323, 0.6709, 0.0014], ["Si", 0.327, 0.1695, 0.9991], ["Si", 0.4987, 0.5033, 0.999], ["Si", 0.6638, 0.8334, 0.0015], ["Si", 0.496, 0.0031, 0.9994], ["Si", 0.666, 0.334, 0.999], ["Si", 0.8317, 0.671, 0.9985], ["Si", 0.8347, 0.1691, 0.9994], ["C", 0.1651, 0.6698, 0.0141], ["C", 0.3302, 0.0036, 0.0131], ["C", 0.1624, 0.1696, 0.0135], ["C", 0.3349, 0.5048, 0.014], ["C", 0.4986, 0.8376, 0.014], ["C", 0.4977, 0.3345, 0.0123], ["C", 0.6656, 0.6671, 0.014], ["C", 0.8318, 0.0012, 0.0139], ["C", 0.666, 0.1681, 0.013], ["C", 0.8317, 0.5032, 0.0125], ["C", 0.9989, 0.8365, 0.0124], ["C", 0.9991, 0.337, 0.0136], ["Si", 0.1662, 0.6672, 0.0546], ["Si", 0.3328, 0.0007, 0.0542], ["Si", 0.1658, 0.1669, 0.0544], ["Si", 0.3339, 0.5008, 0.0547], ["Si", 0.4998, 0.8343, 0.0547], ["Si", 0.4997, 0.3335, 0.0539], ["Si", 0.6665, 0.6661, 0.0545], ["Si", 0.8334, 0.0003, 0.0546], ["Si", 0.6666, 0.167, 0.0541], ["Si", 0.8329, 0.5006, 0.0539], ["Si", 0.9997, 0.8337, 0.054], ["Si", 0.9997, 0.3341, 0.0543], ["C", 0.1667, 0.5, 0.0681], ["C", 0.3333, 0.8333, 0.0681], ["C", 0.1667, 1.0, 0.0681], ["C", 0.3333, 0.3333, 0.0681], ["C", 0.5, 0.6667, 0.0681], ["C", 0.5, 0.1667, 0.0681], ["C", 0.6667, 0.5, 0.0681], ["C", 0.8333, 0.8333, 0.0681], ["C", 0.6667, 1.0, 0.0681], ["C", 0.8333, 0.3333, 0.0681], ["C", 0.0, 0.6667, 0.0681], ["C", 0.0, 0.1667, 0.0681], ["Si", 0.1667, 0.5, 0.1092], ["Si", 0.3333, 0.8333, 0.1092], ["Si", 0.1667, 1.0, 0.1092], ["Si", 0.3333, 0.3333, 0.1092], ["Si", 0.5, 0.6667, 0.1092], ["Si", 0.5, 0.1667, 0.1092], ["Si", 0.6667, 0.5, 0.1092], ["Si", 0.8333, 0.8333, 0.1092], ["Si", 0.6667, 1.0, 0.1092], ["Si", 0.8333, 0.3333, 0.1092], ["Si", 0.0, 0.6667, 0.1092], ["Si", 0.0, 0.1667, 0.1092], ["C", 0.1667, 0.6667, 0.1228], ["C", 0.3333, 0.0, 0.1228], ["C", 0.1667, 0.1667, 0.1228], ["C", 0.3333, 0.5, 0.1228], ["C", 0.5, 0.8333, 0.1228], ["C", 0.5, 0.3333, 0.1228], ["C", 0.6667, 0.6667, 0.1228], ["C", 0.8333, 0.0, 0.1228], ["C", 0.6667, 0.1667, 0.1228], ["C", 0.8333, 0.5, 0.1228], ["C", 0.0, 0.8333, 0.1228], ["C", 0.0, 0.3333, 0.1228], ["Si", 0.1667, 0.6667, 0.1638], ["Si", 0.3333, 0.0, 0.1638], ["Si", 0.1667, 0.1667, 0.1638], ["Si", 0.3333, 0.5, 0.1638], ["Si", 0.5, 0.8333, 0.1638], ["Si", 0.5, 0.3333, 0.1638], ["Si", 0.6667, 0.6667, 0.1638], ["Si", 0.8333, 0.0, 0.1638], ["Si", 0.6667, 0.1667, 0.1638], ["Si", 0.8333, 0.5, 0.1638], ["Si", 0.0, 0.8333, 0.1638], ["Si", 0.0, 0.3333, 0.1638], ["C", 1.0, 0.5, 0.1773], ["C", 0.1667, 0.8333, 0.1773], ["C", 0.0, 0.0, 0.1773], ["C", 0.1667, 0.3333, 0.1773], ["C", 0.3333, 0.6667, 0.1773], ["C", 0.3333, 0.1667, 0.1773], ["C", 0.5, 0.5, 0.1773], ["C", 0.6667, 0.8333, 0.1773], ["C", 0.5, 1.0, 0.1773], ["C", 0.6667, 0.3333, 0.1773], ["C", 0.8333, 0.6667, 0.1773], ["C", 0.8333, 0.1667, 0.1773], ["Si", 1.0, 0.5, 0.2183], ["Si", 0.1667, 0.8333, 0.2183], ["Si", 0.0, 0.0, 0.2183], ["Si", 0.1667, 0.3333, 0.2183], ["Si", 0.3333, 0.6667, 0.2183], ["Si", 0.3333, 0.1667, 0.2183], ["Si", 0.5, 0.5, 0.2183], ["Si", 0.6667, 0.8333, 0.2183], ["Si", 0.5, 1.0, 0.2183], ["Si", 0.6667, 0.3333, 0.2183], ["Si", 0.8333, 0.6667, 0.2183], ["Si", 0.8333, 0.1667, 0.2183], ["C", 0.1667, 0.6667, 0.232], ["C", 0.3333, 0.0, 0.232], ["C", 0.1667, 0.1667, 0.232], ["C", 0.3333, 0.5, 0.232], ["C", 0.5, 0.8333, 0.232], ["C", 0.5, 0.3333, 0.232], ["C", 0.6667, 0.6667, 0.232], ["C", 0.8333, 0.0, 0.232], ["C", 0.6667, 0.1667, 0.232], ["C", 0.8333, 0.5, 0.232], ["C", 0.0, 0.8333, 0.232], ["C", 0.0, 0.3333, 0.232], ["H", 0.1667, 0.6667, 0.2552], ["H", 0.3333, 0.0, 0.2552], ["H", 0.1667, 0.1667, 0.2552], ["H", 0.3333, 0.5, 0.2552], ["H", 0.5, 0.8333, 0.2552], ["H", 0.5, 0.3333, 0.2552], ["H", 0.6667, 0.6667, 0.2552], ["H", 0.8333, 0.0, 0.2552], ["H", 0.6667, 0.1667, 0.2552], ["H", 0.8333, 0.5, 0.2552], ["H", 0.0, 0.8333, 0.2552], ["H", 0.0, 0.3333, 0.2552], ["O", 0.503, 0.3277, 0.8579], ["In", 0.2085, 0.6696, 0.6561], ["In", 0.3497, 0.2739, 0.8279], ["In", 0.4186, 0.9746, 0.8247], ["In", 0.9634, 0.148, 0.6579], ["O", 0.4964, 0.0185, 0.6282], ["O", 0.1287, 0.2385, 0.6878], ["O", 0.1722, 0.8333, 0.9636], ["O", 0.7404, 0.4836, 0.8972], ["O", 0.0225, 0.9764, 0.7367], ["O", 0.151, 0.3191, 0.6296], ["In", 0.2362, 0.6947, 0.7649], ["O", 0.8434, 0.3656, 0.8517], ["O", 0.0651, 0.5419, 0.7399], ["In", 0.8582, 0.4535, 0.6615], ["Hf", 0.7985, 0.2057, 0.8202], ["In", 0.7474, 0.658, 0.8735], ["O", 0.1882, 0.0936, 0.9097], ["O", 0.7101, 0.5096, 0.6824], ["In", 0.2116, 0.1388, 0.7164], ["O", 0.7852, 0.6544, 0.7533], ["O", 0.6578, 0.8253, 0.9664], ["O", 0.5057, 0.5085, 0.6325], ["O", 0.0518, 0.5828, 0.9014], ["O", 0.5981, 0.7008, 0.6973], ["In", 0.3148, 0.3837, 0.6598], ["O", 0.3307, 0.5697, 0.7442], ["O", 0.3301, 0.6753, 0.9659], ["O", 0.0591, 0.2444, 0.9029], ["O", 0.568, 0.4514, 0.7896], ["O", 0.8809, 0.6791, 0.8348], ["In", 0.883, 0.5263, 0.7569], ["O", 0.0326, 0.6548, 0.6773], ["In", 0.979, 0.552, 0.8258], ["O", 0.5892, 0.7285, 0.7853], ["O", 0.3795, 0.1247, 0.8022], ["O", 0.3009, 0.1666, 0.9636], ["O", 0.4195, 0.2706, 0.7428], ["O", 0.1902, 0.8445, 0.6296], ["O", 0.3051, 0.6242, 0.9103], ["In", 0.4872, 0.6908, 0.9351], ["O", 0.3831, 0.7898, 0.8001], ["In", 0.81, 0.8254, 0.7234], ["Hf", 0.6351, 0.2832, 0.8783], ["In", 0.8114, 0.8533, 0.9345], ["O", 0.27, 0.537, 0.6835], ["O", 0.1433, 0.5434, 0.8496], ["O", 0.8425, 0.1668, 0.9645], ["In", 0.7458, 0.157, 0.7132], ["O", 0.7115, 0.3139, 0.7399], ["O", 0.9898, 0.0076, 0.9628], ["In", 0.5762, 0.3424, 0.7091], ["In", 0.3228, 0.0307, 0.9325], ["O", 0.3524, 0.6668, 0.6281], ["O", 0.0649, 0.6979, 0.7896], ["In", 0.0292, 0.0751, 0.8734], ["O", 0.6672, 0.8167, 0.6307], ["O", 0.6296, 0.6653, 0.8386], ["O", 0.1591, 0.2706, 0.7474], ["O", 0.8285, 0.6803, 0.9627], ["In", 0.072, 0.8815, 0.8185], ["In", 0.5767, 0.9034, 0.7701], ["Hf", 0.3968, 0.0785, 0.6625], ["In", 0.4356, 0.6507, 0.825], ["O", 0.1784, 0.3509, 0.9654], ["O", 0.2626, 0.8445, 0.9103], ["O", 0.4573, 0.8044, 0.8585], ["O", 0.3383, 0.1654, 0.6296], ["O", 0.9443, 0.213, 0.7955], ["O", 0.019, 0.5046, 0.6291], ["O", 0.5771, 0.1601, 0.6883], ["In", 0.6711, 0.1307, 0.9384], ["O", 0.8372, 0.672, 0.6304], ["O", 0.2157, 0.9875, 0.6854], ["O", 0.4081, 0.8585, 0.6758], ["O", 0.3956, 0.269, 0.6825], ["O", 0.6415, 0.6539, 0.9146], ["O", 0.6877, 0.3414, 0.6312], ["In", 0.6656, 0.9819, 0.8759], ["O", 0.8822, 0.8743, 0.8912], ["O", 0.3155, 0.4355, 0.8101], ["O", 0.5007, 0.5091, 0.9635], ["O", 0.0049, 0.9999, 0.6315], ["Hf", 0.7302, 0.6728, 0.7981], ["O", 0.6433, 0.9206, 0.9181], ["In", 0.1179, 0.4036, 0.7166], ["O", 0.5979, 0.1074, 0.8503], ["Hf", 0.128, 0.1872, 0.939], ["O", 0.8619, 0.821, 0.6803], ["O", 0.851, 0.0903, 0.8509], ["O", 0.519, 0.1688, 0.9124], ["Hf", 0.251, 0.722, 0.8757], ["O", 0.6683, 0.3305, 0.9633], ["In", 0.5697, 0.2605, 0.7776], ["In", 0.0379, 0.8416, 0.6595], ["O", 0.813, 0.1463, 0.6292], ["O", 0.413, 0.8597, 0.7405], ["In", 0.9846, 0.3777, 0.8862], ["O", 0.1446, 0.092, 0.8369], ["O", 0.9186, 0.3295, 0.6905], ["O", 0.4855, 0.0082, 0.9641], ["O", 0.9053, 0.8862, 0.7956], ["Hf", 0.6838, 0.6603, 0.6608], ["In", 0.4224, 0.7226, 0.7084], ["In", 0.3732, 0.4239, 0.7659], ["O", 0.7767, 0.2164, 0.8995], ["Hf", 0.167, 0.6643, 0.9383], ["O", 0.0118, 0.5172, 0.9643], ["In", 0.6113, 0.9511, 0.654], ["In", 0.6673, 0.4954, 0.9389], ["O", 0.7737, 0.0225, 0.684], ["In", 0.9756, 0.0811, 0.7694], ["O", 0.6197, 0.09, 0.7933], ["O", 0.8145, 0.3976, 0.7963], ["O", 0.2151, 0.8488, 0.8453], ["O", 0.7643, 0.9987, 0.7436]]}, "structure_after_r2scan": {"lattice_angstrom": [[9.228, 5.328, 0.0], [-9.228, 5.328, 0.0], [0.0, 0.0, 46.132]], "sites_fractional": [["Si", 0.0038, 0.4985, 0.5937], ["Si", 0.1727, 0.8337, 0.5938], ["Si", 0.0024, 0.9983, 0.5952], ["Si", 0.1629, 0.3285, 0.5938], ["Si", 0.3379, 0.6655, 0.5935], ["Si", 0.3347, 0.166, 0.5942], ["Si", 0.5, 0.4971, 0.5953], ["Si", 0.6686, 0.8283, 0.5941], ["Si", 0.5001, 0.0029, 0.5924], ["Si", 0.6721, 0.3338, 0.596], ["Si", 0.8361, 0.6644, 0.5943], ["Si", 0.829, 0.1613, 0.5937], ["C", 0.1704, 0.6663, 0.5804], ["C", 0.3338, 0.0004, 0.5796], ["C", 0.1673, 0.1645, 0.5807], ["C", 0.3335, 0.4958, 0.581], ["C", 0.5043, 0.835, 0.5807], ["C", 0.503, 0.333, 0.5817], ["C", 0.6673, 0.6625, 0.581], ["C", 0.8348, 0.9964, 0.581], ["C", 0.6673, 0.1671, 0.58], ["C", 0.8366, 0.4996, 0.5808], ["C", 0.0028, 0.8321, 0.5815], ["C", 0.9977, 0.3291, 0.5804], ["Si", 0.1672, 0.6666, 0.5395], ["Si", 0.3332, 0.0002, 0.5391], ["Si", 0.1666, 0.166, 0.5397], ["Si", 0.3333, 0.4986, 0.5398], ["Si", 0.5011, 0.8339, 0.5396], ["Si", 0.5007, 0.3334, 0.5402], ["Si", 0.6665, 0.6655, 0.5397], ["Si", 0.8336, 0.9992, 0.5398], ["Si", 0.6669, 0.1672, 0.5394], ["Si", 0.8336, 0.4997, 0.5398], ["Si", 0.0005, 0.8332, 0.5399], ["Si", 0.9992, 0.3323, 0.5395], ["C", 0.1667, 0.5, 0.5259], ["C", 0.3333, 0.8333, 0.5259], ["C", 0.1667, 1.0, 0.5259], ["C", 0.3333, 0.3333, 0.5259], ["C", 0.5, 0.6667, 0.5259], ["C", 0.5, 0.1667, 0.5259], ["C", 0.6667, 0.5, 0.5259], ["C", 0.8333, 0.8333, 0.5259], ["C", 0.6667, 1.0, 0.5259], ["C", 0.8333, 0.3333, 0.5259], ["C", 0.0, 0.6667, 0.5259], ["C", 0.0, 0.1667, 0.5259], ["Si", 0.1667, 0.5, 0.4849], ["Si", 0.3333, 0.8333, 0.4849], ["Si", 0.1667, 1.0, 0.4849], ["Si", 0.3333, 0.3333, 0.4849], ["Si", 0.5, 0.6667, 0.4849], ["Si", 0.5, 0.1667, 0.4849], ["Si", 0.6667, 0.5, 0.4849], ["Si", 0.8333, 0.8333, 0.4849], ["Si", 0.6667, 1.0, 0.4849], ["Si", 0.8333, 0.3333, 0.4849], ["Si", 0.0, 0.6667, 0.4849], ["Si", 0.0, 0.1667, 0.4849], ["C", 0.1667, 0.6667, 0.4712], ["C", 0.3333, 0.0, 0.4712], ["C", 0.1667, 0.1667, 0.4712], ["C", 0.3333, 0.5, 0.4712], ["C", 0.5, 0.8333, 0.4712], ["C", 0.5, 0.3333, 0.4712], ["C", 0.6667, 0.6667, 0.4712], ["C", 0.8333, 0.0, 0.4712], ["C", 0.6667, 0.1667, 0.4712], ["C", 0.8333, 0.5, 0.4712], ["C", 0.0, 0.8333, 0.4712], ["C", 0.0, 0.3333, 0.4712], ["Si", 0.1667, 0.6667, 0.4303], ["Si", 0.3333, 0.0, 0.4303], ["Si", 0.1667, 0.1667, 0.4303], ["Si", 0.3333, 0.5, 0.4303], ["Si", 0.5, 0.8333, 0.4303], ["Si", 0.5, 0.3333, 0.4303], ["Si", 0.6667, 0.6667, 0.4303], ["Si", 0.8333, 0.0, 0.4303], ["Si", 0.6667, 0.1667, 0.4303], ["Si", 0.8333, 0.5, 0.4303], ["Si", 0.0, 0.8333, 0.4303], ["Si", 0.0, 0.3333, 0.4303], ["C", 1.0, 0.5, 0.4168], ["C", 0.1667, 0.8333, 0.4168], ["C", 0.0, 0.0, 0.4168], ["C", 0.1667, 0.3333, 0.4168], ["C", 0.3333, 0.6667, 0.4168], ["C", 0.3333, 0.1667, 0.4168], ["C", 0.5, 0.5, 0.4168], ["C", 0.6667, 0.8333, 0.4168], ["C", 0.5, 1.0, 0.4168], ["C", 0.6667, 0.3333, 0.4168], ["C", 0.8333, 0.6667, 0.4168], ["C", 0.8333, 0.1667, 0.4168], ["Si", 1.0, 0.5, 0.3757], ["Si", 0.1667, 0.8333, 0.3757], ["Si", 0.0, 0.0, 0.3757], ["Si", 0.1667, 0.3333, 0.3757], ["Si", 0.3333, 0.6667, 0.3757], ["Si", 0.3333, 0.1667, 0.3757], ["Si", 0.5, 0.5, 0.3757], ["Si", 0.6667, 0.8333, 0.3757], ["Si", 0.5, 1.0, 0.3757], ["Si", 0.6667, 0.3333, 0.3757], ["Si", 0.8333, 0.6667, 0.3757], ["Si", 0.8333, 0.1667, 0.3757], ["C", 0.1667, 0.6667, 0.3621], ["C", 0.3333, 0.0, 0.3621], ["C", 0.1667, 0.1667, 0.3621], ["C", 0.3333, 0.5, 0.3621], ["C", 0.5, 0.8333, 0.3621], ["C", 0.5, 0.3333, 0.3621], ["C", 0.6667, 0.6667, 0.3621], ["C", 0.8333, 0.0, 0.3621], ["C", 0.6667, 0.1667, 0.3621], ["C", 0.8333, 0.5, 0.3621], ["C", 0.0, 0.8333, 0.3621], ["C", 0.0, 0.3333, 0.3621], ["H", 0.1667, 0.6667, 0.3389], ["H", 0.3333, 0.0, 0.3389], ["H", 0.1667, 0.1667, 0.3389], ["H", 0.3333, 0.5, 0.3389], ["H", 0.5, 0.8333, 0.3389], ["H", 0.5, 0.3333, 0.3389], ["H", 0.6667, 0.6667, 0.3389], ["H", 0.8333, 0.0, 0.3389], ["H", 0.6667, 0.1667, 0.3389], ["H", 0.8333, 0.5, 0.3389], ["H", 0.0, 0.8333, 0.3389], ["H", 0.0, 0.3333, 0.3389], ["Si", 0.9982, 0.501, 0.9995], ["Si", 0.1654, 0.8334, 0.9994], ["Si", 0.9951, 0.0001, 0.0001], ["Si", 0.1667, 0.3395, 0.0005], ["Si", 0.3313, 0.6686, 0.0016], ["Si", 0.327, 0.1675, 0.9993], ["Si", 0.4981, 0.5012, 0.9993], ["Si", 0.663, 0.8314, 0.0016], ["Si", 0.4952, 0.0007, 0.9997], ["Si", 0.6652, 0.3314, 0.9991], ["Si", 0.8308, 0.6684, 0.9988], ["Si", 0.834, 0.1669, 0.9995], ["C", 0.1642, 0.6677, 0.014], ["C", 0.3296, 0.0017, 0.0131], ["C", 0.1622, 0.168, 0.0133], ["C", 0.3339, 0.5027, 0.0139], ["C", 0.4979, 0.8355, 0.0139], ["C", 0.4974, 0.3327, 0.0123], ["C", 0.665, 0.6655, 0.0139], ["C", 0.831, 0.9993, 0.0138], ["C", 0.6654, 0.166, 0.0129], ["C", 0.8307, 0.501, 0.0125], ["C", 0.9985, 0.8344, 0.0123], ["C", 0.9985, 0.3351, 0.0135], ["Si", 0.166, 0.6668, 0.0547], ["Si", 0.3326, 0.0003, 0.0543], ["Si", 0.1655, 0.1665, 0.0544], ["Si", 0.3337, 0.5004, 0.0547], ["Si", 0.4997, 0.8339, 0.0547], ["Si", 0.4995, 0.3331, 0.0539], ["Si", 0.6664, 0.6658, 0.0546], ["Si", 0.8332, 0.9999, 0.0546], ["Si", 0.6665, 0.1665, 0.0541], ["Si", 0.8327, 0.5001, 0.054], ["Si", 0.9995, 0.8333, 0.0541], ["Si", 0.9996, 0.3337, 0.0544], ["C", 0.1667, 0.5, 0.0681], ["C", 0.3333, 0.8333, 0.0681], ["C", 0.1667, 1.0, 0.0681], ["C", 0.3333, 0.3333, 0.0681], ["C", 0.5, 0.6667, 0.0681], ["C", 0.5, 0.1667, 0.0681], ["C", 0.6667, 0.5, 0.0681], ["C", 0.8333, 0.8333, 0.0681], ["C", 0.6667, 1.0, 0.0681], ["C", 0.8333, 0.3333, 0.0681], ["C", 0.0, 0.6667, 0.0681], ["C", 0.0, 0.1667, 0.0681], ["Si", 0.1667, 0.5, 0.1092], ["Si", 0.3333, 0.8333, 0.1092], ["Si", 0.1667, 1.0, 0.1092], ["Si", 0.3333, 0.3333, 0.1092], ["Si", 0.5, 0.6667, 0.1092], ["Si", 0.5, 0.1667, 0.1092], ["Si", 0.6667, 0.5, 0.1092], ["Si", 0.8333, 0.8333, 0.1092], ["Si", 0.6667, 1.0, 0.1092], ["Si", 0.8333, 0.3333, 0.1092], ["Si", 0.0, 0.6667, 0.1092], ["Si", 0.0, 0.1667, 0.1092], ["C", 0.1667, 0.6667, 0.1228], ["C", 0.3333, 0.0, 0.1228], ["C", 0.1667, 0.1667, 0.1228], ["C", 0.3333, 0.5, 0.1228], ["C", 0.5, 0.8333, 0.1228], ["C", 0.5, 0.3333, 0.1228], ["C", 0.6667, 0.6667, 0.1228], ["C", 0.8333, 0.0, 0.1228], ["C", 0.6667, 0.1667, 0.1228], ["C", 0.8333, 0.5, 0.1228], ["C", 0.0, 0.8333, 0.1228], ["C", 0.0, 0.3333, 0.1228], ["Si", 0.1667, 0.6667, 0.1638], ["Si", 0.3333, 0.0, 0.1638], ["Si", 0.1667, 0.1667, 0.1638], ["Si", 0.3333, 0.5, 0.1638], ["Si", 0.5, 0.8333, 0.1638], ["Si", 0.5, 0.3333, 0.1638], ["Si", 0.6667, 0.6667, 0.1638], ["Si", 0.8333, 0.0, 0.1638], ["Si", 0.6667, 0.1667, 0.1638], ["Si", 0.8333, 0.5, 0.1638], ["Si", 0.0, 0.8333, 0.1638], ["Si", 0.0, 0.3333, 0.1638], ["C", 1.0, 0.5, 0.1773], ["C", 0.1667, 0.8333, 0.1773], ["C", 0.0, 0.0, 0.1773], ["C", 0.1667, 0.3333, 0.1773], ["C", 0.3333, 0.6667, 0.1773], ["C", 0.3333, 0.1667, 0.1773], ["C", 0.5, 0.5, 0.1773], ["C", 0.6667, 0.8333, 0.1773], ["C", 0.5, 1.0, 0.1773], ["C", 0.6667, 0.3333, 0.1773], ["C", 0.8333, 0.6667, 0.1773], ["C", 0.8333, 0.1667, 0.1773], ["Si", 1.0, 0.5, 0.2183], ["Si", 0.1667, 0.8333, 0.2183], ["Si", 0.0, 0.0, 0.2183], ["Si", 0.1667, 0.3333, 0.2183], ["Si", 0.3333, 0.6667, 0.2183], ["Si", 0.3333, 0.1667, 0.2183], ["Si", 0.5, 0.5, 0.2183], ["Si", 0.6667, 0.8333, 0.2183], ["Si", 0.5, 1.0, 0.2183], ["Si", 0.6667, 0.3333, 0.2183], ["Si", 0.8333, 0.6667, 0.2183], ["Si", 0.8333, 0.1667, 0.2183], ["C", 0.1667, 0.6667, 0.232], ["C", 0.3333, 0.0, 0.232], ["C", 0.1667, 0.1667, 0.232], ["C", 0.3333, 0.5, 0.232], ["C", 0.5, 0.8333, 0.232], ["C", 0.5, 0.3333, 0.232], ["C", 0.6667, 0.6667, 0.232], ["C", 0.8333, 0.0, 0.232], ["C", 0.6667, 0.1667, 0.232], ["C", 0.8333, 0.5, 0.232], ["C", 0.0, 0.8333, 0.232], ["C", 0.0, 0.3333, 0.232], ["H", 0.1667, 0.6667, 0.2552], ["H", 0.3333, 0.0, 0.2552], ["H", 0.1667, 0.1667, 0.2552], ["H", 0.3333, 0.5, 0.2552], ["H", 0.5, 0.8333, 0.2552], ["H", 0.5, 0.3333, 0.2552], ["H", 0.6667, 0.6667, 0.2552], ["H", 0.8333, 0.0, 0.2552], ["H", 0.6667, 0.1667, 0.2552], ["H", 0.8333, 0.5, 0.2552], ["H", 0.0, 0.8333, 0.2552], ["H", 0.0, 0.3333, 0.2552], ["O", 0.5023, 0.3163, 0.8572], ["In", 0.2041, 0.6621, 0.6557], ["In", 0.3455, 0.2585, 0.828], ["In", 0.417, 0.9594, 0.8248], ["In", 0.9575, 0.1385, 0.6571], ["O", 0.4931, 0.0145, 0.6281], ["O", 0.1218, 0.2258, 0.6873], ["O", 0.1715, 0.8294, 0.9635], ["O", 0.7376, 0.4731, 0.8971], ["O", 0.0193, 0.9616, 0.7365], ["O", 0.1466, 0.315, 0.6294], ["In", 0.2336, 0.6789, 0.7647], ["O", 0.8426, 0.3516, 0.8517], ["O", 0.0621, 0.5246, 0.7401], ["In", 0.8545, 0.4459, 0.6608], ["Hf", 0.7958, 0.1904, 0.8205], ["In", 0.7451, 0.6488, 0.874], ["O", 0.188, 0.0852, 0.9098], ["O", 0.7076, 0.5022, 0.6825], ["In", 0.2065, 0.127, 0.7158], ["O", 0.784, 0.6399, 0.7535], ["O", 0.6567, 0.8218, 0.9663], ["O", 0.5037, 0.5035, 0.6323], ["O", 0.0513, 0.5753, 0.9015], ["O", 0.5965, 0.689, 0.6978], ["In", 0.3109, 0.3705, 0.6586], ["O", 0.331, 0.5575, 0.744], ["O", 0.328, 0.6717, 0.9659], ["O", 0.061, 0.2365, 0.9028], ["O", 0.5666, 0.4393, 0.7894], ["O", 0.8782, 0.6663, 0.835], ["In", 0.8807, 0.5106, 0.7572], ["O", 0.0279, 0.6475, 0.6772], ["In", 0.9763, 0.5383, 0.8264], ["O", 0.5905, 0.7181, 0.7856], ["O", 0.3781, 0.1114, 0.8022], ["O", 0.3017, 0.1635, 0.9634], ["O", 0.4169, 0.2573, 0.7431], ["O", 0.1906, 0.843, 0.6298], ["O", 0.305, 0.6159, 0.9104], ["In", 0.4858, 0.6814, 0.9361], ["O", 0.3807, 0.7751, 0.7996], ["In", 0.8074, 0.8096, 0.7231], ["Hf", 0.6335, 0.2728, 0.8785], ["In", 0.8108, 0.8451, 0.9353], ["O", 0.2666, 0.5263, 0.683], ["O", 0.1425, 0.5307, 0.8499], ["O", 0.8423, 0.1636, 0.9644], ["In", 0.7399, 0.1459, 0.7123], ["O", 0.7073, 0.2996, 0.7398], ["O", 0.9897, 0.0037, 0.9628], ["In", 0.5735, 0.3341, 0.709], ["In", 0.3218, 0.0215, 0.9333], ["O", 0.353, 0.6677, 0.6282], ["O", 0.0619, 0.6808, 0.7895], ["In", 0.0312, 0.0648, 0.8746], ["O", 0.6663, 0.8108, 0.6304], ["O", 0.6266, 0.6517, 0.8386], ["O", 0.155, 0.2574, 0.747], ["O", 0.8275, 0.6754, 0.9627], ["In", 0.0688, 0.8673, 0.8189], ["In", 0.5741, 0.8896, 0.7695], ["Hf", 0.3922, 0.0707, 0.6616], ["In", 0.4324, 0.6373, 0.8252], ["O", 0.1768, 0.3471, 0.9651], ["O", 0.2596, 0.8365, 0.9097], ["O", 0.455, 0.794, 0.8578], ["O", 0.3357, 0.1655, 0.6298], ["O", 0.9398, 0.1985, 0.795], ["O", 0.0169, 0.5015, 0.629], ["O", 0.571, 0.1515, 0.688], ["In", 0.6697, 0.1232, 0.939], ["O", 0.8356, 0.667, 0.6304], ["O", 0.2116, 0.9792, 0.6848], ["O", 0.4044, 0.8495, 0.6759], ["O", 0.3904, 0.261, 0.6832], ["O", 0.6394, 0.645, 0.9145], ["O", 0.6831, 0.3379, 0.631], ["In", 0.6651, 0.9712, 0.8763], ["O", 0.8803, 0.8647, 0.8916], ["O", 0.3136, 0.4218, 0.81], ["O", 0.4993, 0.5047, 0.9635], ["O", 0.0028, 0.9951, 0.6312], ["Hf", 0.7283, 0.6593, 0.7983], ["O", 0.6394, 0.9114, 0.9181], ["In", 0.1141, 0.3905, 0.7154], ["O", 0.5959, 0.0954, 0.8504], ["Hf", 0.1317, 0.1822, 0.9399], ["O", 0.8581, 0.8139, 0.68], ["O", 0.848, 0.0741, 0.8505], ["O", 0.5162, 0.1579, 0.912], ["Hf", 0.2492, 0.71, 0.8764], ["O", 0.6666, 0.3244, 0.9633], ["In", 0.5678, 0.2477, 0.7777], ["In", 0.033, 0.8345, 0.6587], ["O", 0.8086, 0.1424, 0.6291], ["O", 0.409, 0.8449, 0.7403], ["In", 0.9828, 0.3681, 0.8874], ["O", 0.1411, 0.0775, 0.8373], ["O", 0.9142, 0.3205, 0.6904], ["O", 0.4837, 0.003, 0.9641], ["O", 0.9051, 0.8724, 0.7951], ["Hf", 0.68, 0.6519, 0.66], ["In", 0.4197, 0.7108, 0.7077], ["In", 0.3696, 0.4098, 0.7657], ["O", 0.7746, 0.2055, 0.8996], ["Hf", 0.1651, 0.6586, 0.9391], ["O", 0.0089, 0.5132, 0.9643], ["In", 0.6044, 0.9409, 0.6529], ["In", 0.6665, 0.489, 0.9394], ["O", 0.766, 0.0129, 0.6832], ["In", 0.971, 0.0672, 0.7687], ["O", 0.6163, 0.074, 0.7935], ["O", 0.8096, 0.3826, 0.7964], ["O", 0.2131, 0.8358, 0.845], ["O", 0.7611, 0.9857, 0.743]]}, "definitions": "The barrier for holes is the channel's valence edge less the insulator's, and that for electrons is the insulator's conduction edge less the channel's. By our own rule, the glass's valence edge passes over one filled level for every 20 anions, which in oxides usually puts it 0.2 to 0.7 eV under the highest, and with nitrogen can put it further. Its conduction edge passes over up to as many empty levels that are spread over fewer than ten atoms.", "run_times": ["r²SCAN and HSE06 on the channel's crystal (8 atoms): 8 s on 16 vCPUs (Intel Xeon).", "melt, quench and vibrations of the glass with PET-MAD, 6 runs (117 atoms): 931 to 2,139 s each on 4 vCPUs (AMD EPYC, Intel Xeon).", "r²SCAN relaxation of the glass in the DFT code, 6 runs (117 atoms): 132 to 347 s each on 16 vCPUs (AMD EPYC, Intel Xeon).", "levels of the glass in the DFT code, once with HSE06 and twice with dielectric-dependent PBE0, 6 runs (117 atoms): 385 to 1,039 s each on 16 vCPUs (AMD EPYC, Intel Xeon).", "melt and quench of the insulator on the channel with PET-MAD, 10 runs (284 atoms): 746 to 1,629 s each on 16 vCPUs (AMD EPYC, Intel Xeon).", "r²SCAN relaxation of the stack in the DFT code, 10 runs (380 atoms): 308 to 1,079 s each on 16 vCPUs (AMD EPYC, Intel Xeon)."]}